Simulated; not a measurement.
{"formula": "Cu3MoO3F3", "space_group": "R3", "property": "Pockels effect", "method": {"name": "r²SCAN perturbation theory for χ⁽²⁾, the Raman tensors, the Born charges and the vibrations at Γ, in a clamped cell at 0 K and at low optical frequency", "program": "The DFT code, with our own scripts for combining those by Veithen, Gonze and Ghosez's formula", "known_error": "In our tests on three crystals whose gaps in r²SCAN are under 1.5 eV, CdSe's r was 0.9 times the measured one, GaAs's 1.4 times, and CuCl's had the wrong sign."}, "notes": ["r is in Voigt's notation, with x along a and z along c. Symmetry gives the entries that aren't listed, and all change sign in the inverted crystal.", "Each largest value is over all polarisations of the light and directions of the field. The field's sense, which isn't given, is the one that makes r positive, and its parts' signs follow that.", "A field E changes the refractive index n by −n³rE/2.", "Copper's filled 3d levels lie too high in r²SCAN, which often makes the gap far too narrow, so the electrons' response may be several times too large.", "The remaining notes are on the crystal's structure and ground state.", "r²SCAN binds monovalent Cu in oxides too weakly against divalent Cu and the metal, by about 0.1 eV for each Cu atom in our test against measurement. So it makes Cu₂O unstable against CuO and Cu, though the real one is stable.", "r²SCAN puts Cu's and Ag's filled d levels too high, so such a compound's gap is typically 0.8 to 1.5 eV too narrow, and can close."], "caution": "The crystal's structure or ground state is in some doubt; see the notes after the results.", "structure": {"cell": {"a": 5.451, "c": 13.937}, "sites": [["Cu", "3a", 0, 0, 0], ["Cu", "3a", 0, 0, 0.1985], ["Cu", "3a", 0, 0, 0.5399], ["Mo", "3a", 0, 0, 0.7918], ["O", "9b", 0.0012, 0.2963, 0.8528], ["F", "9b", 0.0564, 0.6672, 0.358]], "relaxed_in": "r²SCAN", "starting_structure": "a calculated one from the Open Quantum Materials Database"}, "values": {"largest_r_pm_per_V": 9.04, "largest_n3r_pm_per_V": 264, "largest_n3r_over_the_permittivity_along_the_field_pm_per_V": 15.1, "of_the_largest_r": {"light_polarised": "at θ = 49° from z and φ = 26° from x", "field": "at θ = 43° from z and φ = 12° from x", "electrons_part_pm_per_V": 0.99, "ions_part_pm_per_V": 8.05, "clamped_permittivity_along_the_field": 17.4, "vibrations_that_give_most": [{"frequency_cm-1": 61, "part_pm_per_V": 3.86, "kinetic_energy": "88% on Cu"}, {"frequency_cm-1": 100, "part_pm_per_V": 1.25, "kinetic_energy": "62% on Cu, 17% on F and 13% on Mo"}]}, "of_the_largest_n3r": {"light_polarised": "at θ = 77° from z and φ = 26° from x", "field": "at θ = 31° from z and φ = 12° from x", "refractive_index": 3.26, "r_pm_per_V": 7.62, "electrons_part_pm_per_V": 1.94, "ions_part_pm_per_V": 5.68, "vibrations_that_give_most": [{"frequency_cm-1": 61, "part_pm_per_V": 1.48, "kinetic_energy": "88% on Cu"}, {"frequency_cm-1": 294, "part_pm_per_V": 1.19, "kinetic_energy": "69% on F and 27% on Mo"}]}, "r_pm_per_V": {"r33": 6.64, "r13": 6.53, "r51": 5.12, "r22": -1.53, "r41": 1.32, "r11": 0.73}, "electrons_parts_pm_per_V": {"r33": -6.09, "r13": 1.56, "r51": 3.05, "r22": -0.68, "r41": 0.0, "r11": -0.17}, "ions_parts_pm_per_V": {"r33": 12.7, "r13": 4.97, "r51": 2.07, "r22": -0.85, "r41": 1.32, "r11": 0.9}, "refractive_indices_for_light_polarised": {"across c": 3.338, "along c": 2.388}}, "ground_state": {"method": "r²SCAN", "program": "dft", "energy_above_hull_meV_per_atom": 93, "magnetic_order": "none"}, "notes_on_the_results": {"notes": ["The electrons' response keeps r²SCAN's own gap, which is about 0.8 eV on its k-mesh, though a mesh can miss the band edges. The cell is clamped, as above its acoustic resonances, so the part that a piezoelectric strain adds is left out.", "The ratio of n³r to the clamped permittivity along the field is largest for about the same light and field as n³r. That permittivity is 17.5.", "The remaining notes are on the crystal's structure and ground state.", "In a separate calculation of its elastic constants at 0 K, a strain lowered the structure's energy, so it came out mechanically unstable. These values are for it undistorted.", "The crystal's relaxation moved far from the starting structure."]}, "run_times": {"this_property": ["r²SCAN DFPT Raman tensors and χ⁽²⁾ with their ground state (10 atoms, 5×5×5 k-mesh, 7×7×7 k-mesh for the density and further k-points of its own for the field's response): 3.5 min on 16 vCPUs (Intel Xeon).", "r²SCAN DFPT Γ-point phonons, permittivity and Born charges with their ground state (10 atoms, 6×6×6 k-mesh, further k-points of its own for the field's response): 81 s on 16 vCPUs (Intel Xeon).", "Together these used 78 vCPU-minutes."]}}